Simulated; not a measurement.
{"formula": "MnScAlS4", "space_group": "Imma", "property": "magnetic ordering temperature, exchange couplings and magnons", "method": {"name": "r²SCAN fit to collinear orders' energies, with a classical Monte Carlo", "program": "The DFT code and UppASD 6.0.2", "known_error": "On insulators in our tests, it came within a quarter of the measured ordering temperature for 8 of 17, and was mostly too high."}, "notes": ["These values belong to the calculated collinear order, which may well not be the real one, and another order would have others.", "The couplings are from the energies of collinear orders, with the relaxed crystal held. 14 runs were made, in cells of up to 28 atoms. The k-meshes have 32 to 72 points.", "The Curie–Weiss temperature is much rougher than an ordering temperature, and can have the wrong sign where couplings compete.", "With the same couplings, quantum spins S would have mean-field and Curie–Weiss temperatures (S + 1)/S times as large as these classical ones.", "For Cr, Mn, Fe and Ni, r²SCAN's couplings are about 1.2 to 2.2 times too strong (judging by Alaei et al., arXiv:2504.15764). Classical spins order too low, which partly hides that in the temperature.", "The remaining notes are on the crystal's structure and ground state.", "r²SCAN can choose the wrong magnetic order, or give one to a crystal that really has none."], "caution": "Some of these results are doubtful; see the notes after them.", "values": {"neel_temperature_K": null}, "structure": {"cell": {"a": 7.296, "b": 7.363, "c": 10.388}, "sites": [["Mn", "4c", 0.25, 0.25, 0.25], ["Sc", "4a", 0, 0, 0], ["Al", "4e", 0, 0.25, 0.6325], ["S", "8h", 0, 0.0068, 0.2471], ["S", "8i", 0.2477, 0.25, 0.0001]], "relaxed_in": "r²SCAN", "starting_structure": "a calculated one from the Alexandria database"}, "ground_state": {"method": "r²SCAN", "program": "dft", "energy_above_hull_meV_per_atom": 42, "magnetic_order": "antiferromagnetic"}, "notes_on_the_results": {"notes": ["The fit is too poor for any of the figures below to be given as a value. Such a misfit comes from couplings of more than two spins, from orbitals that are filled differently in different orders, or from longer couplings than could be fitted.", "They are fitted to E = −Σ J e·e over pairs of unit vectors, so a positive J favours parallel spins. There are 6 couplings, out to 7.4 Å, which take in those of longer bonds. Of the couplings, 1 is too small to tell from none, and taken as none. The fit misses the energies by 1.3 meV per spin, where those energies span 21 meV per spin. The spins are Mn 5.0 μB, by the orders' net moments.", "The chief couplings in meV, each with the first atom's number of such neighbours and how their spins lie: Mn–Mn −2.71 (2 at 3.65 Å, opposed), −0.70 (4 at 6.37 Å, parallel), −1.89 (4 at 7.34 Å, opposed), −1.65 (4 at 7.34 Å, opposed), −1.94 (2 at 7.36 Å, parallel).", "All of one atom's couplings add up to: Mn +12.9 meV. In such a sum each counts as positive where it favours this order. In the model, parallel spins lie 20 meV per spin above this order, with the structure held.", "Cooled in UppASD, the model ends in a spiral or canted state, 0.28 meV per spin below this order. That gain is 4.2% of the cooled state's energy. In that state the Mn–Mn pairs at 7.34 Å that are opposed in this order have a mean cosine of −0.71, and the Mn–Mn pairs at 7.36 Å that are parallel in this order have a mean cosine of 0.00. The gain is under twice what the fit misses its own energies by, so it doesn't show which state is really lower.", "In a classical Monte Carlo (UppASD) the cooled state orders at 34 K, against 52 K in mean field. That state isn't the collinear order that was calculated. The Curie–Weiss temperature is −102 K for these classical spins.", "The remaining notes are on the crystal's structure and ground state.", "Without a U, the gap in r²SCAN of a compound with moments on an open d shell can be several times too narrow."]}, "run_times": {"this_property": ["r²SCAN single point, 13 runs (spin-polarised): from 10 s (14 atoms, 72 k-points) to 29 s (28 atoms, 32 k-points) on 16 vCPUs (AMD EPYC), summing to 3.5 min.", "r²SCAN single point (14 atoms, 72 k-points, spin-polarised): 17 s on 4 vCPUs (AMD EPYC).", "UppASD, classical Heisenberg Monte Carlo temperature scan with the model's ground state (4 spins and 32 couplings per cell, supercells of some thousands of spins): 22 s on 16 vCPUs (Intel Xeon).", "Together these used 62 vCPU-minutes."]}}